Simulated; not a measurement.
{"formula": "La2Au5Al8Si2", "space_group": "Cmmm", "property": "surface energy and work function", "of": {"face": "(0 0 1)", "terminations": ["Au3Al4Si2, with La2Au2Al4 at 2.16 Å beneath it as cut", "La2Au2Al4, with Au3Al4Si2 at 2.16 Å beneath it as cut"]}, "method": {"name": "r²SCAN on a slab", "program": "dft", "known_error": "In our r²SCAN tests, work functions were 0.2 eV too low on average and up to 0.7 (37 faces of 16 crystals), and five elements' mean surface energies within 21% of measurement; compounds' are untested."}, "notes": ["The surface stress is rough: in our test on one face of a metal, it went from 0.8 to 1.9 N/m with the mesh and the thickness.", "The cut breaks 10.4 Au–Al (2.60 to 2.62 Å), 7.8 La–Si (3.21 to 3.26 Å), 5.2 La–Au (3.30 Å) and 2.6 La–Al (3.50 Å) bonds per nm², besides 10.4 Al–Al (3.04 Å) contacts, for the two new faces together.", "The slab's two sides differ, so its energy and stress are their means, and any pair of numbers is in the order of the terminations.", "The slab is bare and stoichiometric. A learned potential (PET-OMat) chose its cut and starting positions, from which r²SCAN relaxed it, with its middle held. A reconstruction may have been missed, and no other thickness was tried.", "The values leave out spin–orbit coupling."], "structure": {"cell": {"a": 4.279, "b": 35.944, "c": 4.311}, "sites": [["La", "4i", 0, 0.2004, 0], ["Au", "2c", 0.5, 0, 0.5], ["Au", "4i", 0, 0.0824, 0], ["Au", "4j", 0, 0.3357, 0.5], ["Al", "4i", 0, 0.3763, 0], ["Al", "4i", 0, 0.4587, 0], ["Al", "4j", 0, 0.0418, 0.5], ["Al", "4j", 0, 0.1236, 0.5], ["Si", "4j", 0, 0.2665, 0.5]], "relaxed_in": "r²SCAN", "starting_structure": "a guess, made by putting other elements into another crystal's structure, and relaxing or resizing it with learned potentials", "slab": {"atoms": 51, "thickness_A": 12.9, "surface_cell": {"a": 4.28, "b": 18.1, "gamma": 96.8}}}, "values": {"mean_surface_energy_J_per_m2": 1.4, "work_function_eV": [4.85, 3.71], "mean_tensile_surface_stress_averaged_over_directions_N_per_m": 1.0, "outer_atoms_move_out_from_slab_middle_A": [{"Au": {"least": -0.14, "greatest": -0.02}, "Al": {"least": -0.06, "greatest": 0.06}, "Si": 0.07}, {"La": -0.04, "Au": -0.1, "Al": {"least": -0.23, "greatest": 0.08}}]}, "ground_state": {"method": "r²SCAN", "program": "dft", "energy_above_hull_meV_per_atom": 1, "magnetic_order": "none"}, "run_times": {"this_property": ["The learned potential PET-OMat, first guess at the structure, which DFT may not use (17 atoms): 13 s on 4 vCPUs (AMD EPYC).", "The learned potential PET-OMat, screening and relaxations of candidate slabs, 5 runs: from 43 s (at most 112 atoms, 1 face) to 5.5 min (at most 112 atoms, 14 faces) on 16 vCPUs, summing to 11 min.", "r²SCAN relaxation in a fixed cell, 3 runs (cell with vacuum): from 17 s (17 atoms, 81 k-points, 5 steps) to 97 s (68 atoms, 18 k-points, 6 steps) on 16 vCPUs, summing to 3.4 min.", "r²SCAN single point, 6 runs: from 16 s (17 atoms, 676 k-points) to 97 s (68 atoms, 39 k-points, cell with vacuum) on 16 vCPUs, summing to 4.6 min.", "Together these used 5.0 vCPU-hours.", "These runs were for 3 cuts of its faces together."]}}